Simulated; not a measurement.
{"formula": "NdMn2Ge2", "space_group": "I4/mmm", "property": "orbital make-up of the electronic states", "method": {"name": "r²SCAN, with Löwdin's projections of the states", "program": "our DFT code", "known_error": "In our tests on 61 crystals, our DFT code and VASP agreed within 0.05 eV on a centre and 1 point on a share nine times in ten, but another choice of orbitals often changes a share by 10 to 60% of itself, and typically moves a centre by 0.1 eV, or by 0.3 for an early metal's d and 0.7 for a metal's p."}, "notes": ["Our DFT code projects the states on free atoms' orbitals, made orthogonal by Löwdin's method, and our own script averages over energy, so counts and shares are approximate.", "A shell's centre is the mean energy of the middle 80% of its filled states, over all its element's atoms, and its marks are the means around their 10% and 90% points. Its count includes its share of the bonds, so a formally empty shell has one too.", "Energies are from the Fermi level, and states are counted down to −12 eV, or −17 for Nd 5d, Ge 4s and Ge 4p. A shell may have gaps between its marks, so its centre is a mean and needn't be a level. Weight in a distant band can pull a mark far out, and the centre too.", "Densities of states are of both spins, and are converged to about 5%, except beside narrow peaks and in dips. Those at the Fermi level are averaged over about 0.1 eV, so beside a steep edge they take in its tail.", "The rest of the states lies in shells that aren't named, such as most elements' outer s, or in no orbital, as between the atoms. Most metals' empty p shells aren't projected on, so their neighbours' counts and shares take in part of that weight.", "The d shell of Nd is wide enough to take in part of the neighbours' states, so its weight in the filled states and at the Fermi level can be too high.", "The remaining notes are on the crystal's structure and ground state.", "Nd is calculated as trivalent, with its 4f electrons held in the core, so their moment and levels are left out. Its PAW file is pslibrary's, regenerated with an added f projector that was set by agreement with VASP.", "r²SCAN can give a metal moments that are too large, or that the real one lacks, and can choose the wrong order.", "r²SCAN's large moments on Mn made several metals' volumes over 5% too large in our tests."], "caution": "The crystal's structure or ground state is in some doubt; see the notes after the results.", "structure": {"cell": {"a": 4.169, "c": 10.937}, "sites": [["Nd", "2a", 0, 0, 0], ["Mn", "4d", 0, 0.5, 0.25], ["Ge", "4e", 0, 0, 0.3819]], "relaxed_in": "r²SCAN", "starting_structure": "a calculated one from the Materials Project"}, "values": {"filled_shells": {"Nd 5d": {"electrons_per_atom": 2.3, "centre_eV": -2.61, "lower_mark_eV": -7.7, "upper_mark_eV": -0.4}, "Mn 3d": {"electrons_per_atom": 5.6, "centre_eV": -3.16, "lower_mark_eV": -4.4, "upper_mark_eV": -1.1}, "Ge 4s": {"electrons_per_atom": 1.4, "centre_eV": -9.17, "lower_mark_eV": -10.5, "upper_mark_eV": -4.9}, "Ge 4p": {"electrons_per_atom": 3.3, "centre_eV": -3.11, "lower_mark_eV": -5.7, "upper_mark_eV": -1.1}}, "states_at_the_fermi_level_per_eV_per_atom": 0.45, "mean_states_per_eV_per_atom_in_ranges_from_the_fermi_level": {"−1.5 to 0 eV": 0.46, "−0.3 to 0 eV": 0.51, "0 to 0.3 eV": 0.33, "0 to 1.5 eV": 0.66}, "shares_at_the_fermi_level_percent": {"Mn 3d": 43, "Nd 5d": 30, "Ge 4p": 16, "Ge 4s": 3, "the rest": 8}, "states_at_the_fermi_level_per_eV_per_atom_of_its_element": {"Nd 5d": 0.68, "Mn 3d": 0.49, "Ge 4s": 0.028, "Ge 4p": 0.18}}, "ground_state": {"method": "r²SCAN", "program": "our DFT code", "energy_above_hull_meV_per_atom": 0, "magnetic_order_without_4f_moments": "antiferromagnetic"}, "notes_on_the_results": {"notes": ["Within 1.5 eV of the Fermi level the density of states, per eV and atom and averaged over about 0.1 eV, is highest (1.27) at the upper end of that range. Within 1.5 eV of the Fermi level it is lowest (0.30) at +0.15 eV.", "The remaining notes are on the crystal's structure and ground state.", "In its magnetic order, a distortion shifts atoms by up to 0.03 Å, which is averaged out in the structure that is given."]}, "run_times": {"this_property": ["Our DFT code, r²SCAN single point with density of states (20 atoms, 243 k-points, 768-point k-mesh for the density of states, spin-polarised): 44 s on 16 vCPUs (AMD EPYC)."]}}